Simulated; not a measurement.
{"formula": "YPt4Sn12", "space_group": "Im-3", "property": "relaxed structure and formation energy", "method": {"name": "r²SCAN", "program": "our DFT code", "known_error": "On alloys and other crystals with few anions or none in our tests, it missed measured formation enthalpies by 0.05 eV per atom and volumes by 1.5% on average. Its competing phases and elements may have used any of our builds. Put on one zero, their energies agreed within 0.13 meV per atom in nine of ten, but about one magnetic run in fifty ended in another state."}, "notes": ["A learned potential took the relaxation's first steps, and DFT finished it. No distortion of lower symmetry was looked for, except any that an order of spins or orbitals brings, so the crystal may be unstable against one.", "The values with spin–orbit coupling rest on a further run, with no atom moved. All the others leave it out. In our tests on six compounds, our DFT code and VASP differed by 0.01 eV per atom on average in the coupling's effect on the formation energy.", "The hull is built from a list of measured and predicted phases of these elements, in the same method. Most of those were relaxed by a learned potential and then loosely by DFT, which in a few left the potential's cell as it was.", "In our tests the cohesive energies of 22 transition metals missed by 0.4 eV per atom on average, and a compound carries its elements' errors in proportion.", "The states at the Fermi level are averaged over about 0.1 eV.", "The formation energy is relative to hcp Y (ferromagnetic in r²SCAN, unlike the real metal; the moments lower that metal by about 40 meV per Y atom), fcc Pt and grey Sn.", "Our list of phases has no other structure of this formula, so none was compared.", "r²SCAN puts grey tin, the reference for Sn, about 0.1 eV per atom too far below white tin, the metal (against the real difference in Mehl et al., arXiv:2010.07168). So a metal's formation energy can be about 0.1 eV too high for each Sn atom, as our fit to measured intermetallics also finds, with a wide scatter. That changes its energy above the hull only where elemental Sn is a competing phase."], "structure": {"cell": {"a": 9.438}, "sites": [["Y", "2a", 0, 0, 0], ["Pt", "8c", 0.25, 0.25, 0.25], ["Sn", "24g", 0, 0.1574, 0.3426]], "relaxed_in": "r²SCAN", "before_relaxation": {"source": "a calculated one from the Alexandria database", "space_group": "Im-3", "cell": {"a": 9.509}, "sites": [["Y", "2a", 0, 0, 0], ["Pt", "8c", 0.25, 0.25, 0.25], ["Sn", "24g", 0, 0.1574, 0.3417]]}}, "values": {"formation_energy_eV_per_atom": -0.376, "energy_above_hull_meV_per_atom": 65, "cohesive_energy_eV_per_atom": 4.26, "band_gap_eV": 0.0, "states_at_fermi_level_per_eV_per_atom": 0.47, "unenhanced_sommerfeld_coefficient_mJ_per_K2_per_mol_of_atoms": 1.12, "density_g_per_cm3": 9.06, "volume_Å3_per_atom": 24.73, "magnetic_order": "none", "formation_energy_with_spin_orbit_eV_per_atom": -0.366, "band_gap_with_spin_orbit_eV": 0.0, "states_at_fermi_level_with_spin_orbit_per_eV_per_atom": 0.47, "dimensions_of_bonding": 3, "is_polar": false, "nearest_neighbours_Å": {"Pt–Sn": 2.66, "Y–Sn": 3.56}, "neighbours": {"Y": "12 Sn at 3.56 Å", "Pt": "6 Sn at 2.66 Å [octahedron, angles 84 to 96°]", "Sn": "2 Pt at 2.66 Å (125° apart), 2 Sn at 2.97 Å and 1 Y at 3.56 Å"}, "lowest_mixture_of_other_formulas": [{"formula": "PtSn2", "space_group": "Fm-3m", "share_of_atoms": 0.529, "formation_energy_eV_per_atom": -0.438, "structure_is_from": "the Materials Project"}, {"formula": "Sn", "share_of_atoms": 0.294}, {"formula": "YPtSn", "space_group": "P-62m", "share_of_atoms": 0.176, "formation_energy_eV_per_atom": -1.183, "structure_is_by_analogy": true}], "energy_above_that_mixture_meV_per_atom": 65}, "notes_on_the_results": {"notes": ["No moments survive from a start with parallel spins."]}, "run_times": {"relaxation_and_ground_state": ["The learned potential PET-MAD, first guess at the structure, which DFT may not use (17 atoms): 10 s on 4 vCPUs (AMD EPYC).", "Our DFT code, r²SCAN single point, 3 runs (17 atoms): from 17 s (5×5×5 k-mesh, light settings) to 32 s (6×6×6 k-mesh) on 4 vCPUs (Intel Xeon), summing to 68 s.", "Our DFT code, r²SCAN single point (17 atoms, 5×5×5 k-mesh, spin-polarised, light settings): 18 s on 16 vCPUs (Intel Xeon).", "Our DFT code, r²SCAN relaxation (17 atoms, 5×5×5 k-mesh, 5 steps): 9 s on 16 vCPUs (Intel Xeon).", "Our DFT code, r²SCAN single point with band energies (17 atoms, 5×5×5 k-mesh, bands at 35 k-points): 14 s on 16 vCPUs (Intel Xeon).", "Our DFT code, r²SCAN single point with density of states (17 atoms, 4×4×4 k-mesh, 8×8×8 k-mesh for the density of states): 15 s on 16 vCPUs (Intel Xeon).", "Our DFT code, r²SCAN+SOC single point with density of states (17 atoms, 4×4×4 k-mesh, 8×8×8 k-mesh for the density of states): 34 s on 16 vCPUs (Intel Xeon).", "Together these used 29 vCPU-minutes."]}}